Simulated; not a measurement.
{"formula": "HfTa2C3", "space_group": "Immm", "property": "phonon-limited electrical resistivity", "method": {"name": "Harmonic phonons and their coupling to the electrons by linear response in r²SCAN, without spin–orbit coupling, and then the Boltzmann equation, whose result our own script scales to the converged plasma energy", "program": "dft", "known_error": "In our tests it gave 0.35 to 1.6 times the measured resistivities of 37 compounds, and typically 0.85 times."}, "notes": ["The mesh of phonons stands for a supercell 11 Å wide. The electrons' smearing of 0.4 eV, with which the phonons were calculated, can hide a weak charge-density wave. For the sums over the Fermi surface, the phonons and their coupling were interpolated onto a much denser mesh.", "The resistivity that is given without an axis is the inverse of the conductivity's mean over directions, the mean free path is a mean too, and the plasma energy a root mean square.", "Spin–orbit coupling is left out, which may matter with Ta.", "In our tests on 20 superconductors, λ in r²SCAN was typically 1.5 times the value inferred from experiment."], "caution": "Some of these results are doubtful; see the notes after them.", "structure": {"cell": {"a": 3.192, "b": 4.511, "c": 9.583}, "sites": [["Hf", "2a", 0, 0, 0], ["Ta", "4i", 0, 0, 0.3349], ["C", "2d", 0.5, 0, 0.5], ["C", "4j", 0.5, 0, 0.1702]], "relaxed_in": "r²SCAN", "starting_structure": "a calculated one from the Alexandria database"}, "values": {"resistivity_300K_microohm_cm": 18, "resistivity_by_axis_300K_microohm_cm": {"a": 17, "b": 18, "c": 20}, "resistivity_rise_300K_percent_per_K": 0.42, "resistivity_77K_microohm_cm": 2.6, "resistivity_of_8nm_wire_along_best_of_three_axes_300K_microohm_cm": 24, "current_weighted_mean_free_path_300K_nm": 5.4, "drude_lifetime_300K_fs": 5.8, "electronic_thermal_conductivity_by_wiedemann_franz_300K_W_per_m_K": 40, "plasma_energy_eV": 6.8, "plasma_energy_by_axis_eV": {"a": 6.9, "b": 7.3, "c": 6.2}, "root_mean_square_fermi_speed_1e6_m_per_s": 0.89, "states_of_both_spins_at_fermi_level_per_eV_per_atom": 0.26, "electron_phonon_coupling_lambda": 0.66, "transport_electron_phonon_coupling": 0.84, "phonon_energy_below_which_half_of_the_transport_coupling_lies_meV": 17, "phonon_energy_below_which_half_of_the_resistivity_at_77K_lies_meV": 14}, "ground_state": {"method": "r²SCAN", "program": "dft", "energy_above_hull_meV_per_atom": 4, "magnetic_order": "none"}, "notes_on_the_results": {"notes": ["In μΩ cm, the resistivity is 1207 times the transport coupling, λ_tr, over the square of the plasma energy in eV, times 0.85 for how fully 300 K excites the phonons, and times 0.98 for the rest: the current favours the states that scatter least, and the bands change within kT of the Fermi level. The rise with temperature and the value at 77 K are by Ziman's formula, which at 77 K lay 10 to 80% above the full Boltzmann equation in our tests.", "The wire is a square one along b, the best of three directions at right angles, whose walls scatter every electron diffusely. Wires in other directions may differ: in our two tests on cubic metals, they gave up to 7% more in NiAl, and about twice as much in ReO₃.", "The mean free path isn't scaled to the converged plasma energy, and its convergence with the mesh for the Fermi surface wasn't checked. With an eighth of the points on the mesh for the Fermi surface, the resistivity comes out 2% lower, and changes by up to 4% along single directions, and the wire's differs by 3%. The full mesh's density of states is within 3% of the converged one. The phonons' own mesh wasn't refined. At q = (0, 0.5, 0.5) and q = (0.5, 0, 0.5) in the reciprocal axes of the cell that is given, where a distortion would double the primitive cell, the phonons are merely interpolated, so an instability there could be missed."]}, "run_times": {"this_property": ["r²SCAN single point, 2 runs (6 atoms): 2 s (128 k-points) and 6 s (1,280 k-points) on 4 vCPUs (AMD EPYC 9R45).", "r²SCAN relaxation, 2 runs (6 atoms, 5 steps): 12 s (1,280 k-points) and 16 s (540 k-points) on 4 vCPUs.", "r²SCAN DFPT electron–phonon coupling with its ground state, Boltzmann resistivity and Eliashberg equations (6 atoms, 432 k-points, 16-point q-mesh, 8,192-point fine k- and q-mesh): 40 min on 60 vCPUs (AMD EPYC).", "Together these used 40 vCPU-hours."]}}